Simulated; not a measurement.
{"formula": "Cr", "space_group": "Im-3m", "property": "relaxed structure and ground state", "method": {"name": "RPBE", "program": "dft", "in_general": "The crystal is relaxed with density functional theory in a plane-wave PAW code, using RPBE, a GGA functional, with spin. DFT starts from a learned potential's guess (PET-MAD or PET-OMat) where that lies near the starting structure, and from the starting structure too where the guess goes far. A few collinear magnetic orders are tried wherever a moment survives, and the relaxation keeps the starting symmetry unless such an order lowers it. All this is at 0 K, for perfectly ordered crystals, without zero-point energy, spin–orbit coupling, a Hubbard U or long-range dispersion forces."}, "values": {"volume_Å3_per_atom": 12.27, "density_g_per_cm3": 7.04, "formation_energy_eV_per_atom": 0.0, "band_gap_eV": 0.0, "magnetic_order": "antiferromagnetic", "net_spin_moment_μB_per_formula_unit": 0.0, "largest_atomic_spin_moment_μB": 1.43}, "structure": {"cell": {"a": 2.906}, "sites": [["Cr", "2a", 0, 0, 0]], "relaxed_in": "RPBE", "starting_structure": "a measured one from the Crystallography Open Database", "before_relaxation": {"space_group": "Im-3m", "cell": {"a": 2.884}, "sites": [["Cr", "2a", 0, 0, 0]]}}, "measured": ["Measured at an unlisted temperature: a = 2.884 Å (National Bureau of Standards (U.S.), Circular 539, 5, 1955; COD 5000220). The relaxed volume is 2.3% larger."], "notes_on_the_results": {"notes": ["Relaxed Cr: space group Im-3m, 1 atom in the primitive cell, 12.27 Å³ per atom, 7.04 g/cm³", "Neighbours: Cr has 14 Cr (8 at 2.52 and 6 at 2.91 Å).", "Formation energy: 0.000 eV per atom, from antiferromagnetic bcc Cr (space group Im-3m).", "Magnetism: antiferromagnetic, with no net moment. Spins are opposed in all of the Cr–Cr pairs at 2.52 Å and in none at 2.91 Å. The spins form alternating (100) layers, 1.5 Å apart. The moments within atomic spheres, whose radii are about 0.4 of each atom's shortest bond and so grow with it, are Cr ±1.43 μB.", "This is the lowest state found from ten collinear starts. On the structure relaxed from parallel spins, rougher runs with fewer k-points give the states these energies in meV per Cr, by the share of Cr–Cr pairs that are opposed: this order (all at 2.48 Å), −28; no moments, 0. With each relaxed and with the full k-points, this state lies 36 meV per Cr below the state without moments.", "Band gap (RPBE): none, so it is a metal. Its electrons could fill whole bands, but these overlap the next by at least 1.34 eV. The density of states at the Fermi level, averaged over about 0.1 eV, is 0.26 per eV per atom."]}, "run_times": {"this_calculation": ["RPBE single point, 14 runs: from 1 s (1 atom, 9×9×9 k-mesh, spin-polarised) to 8 s (4 atoms, 2,000 k-points, spin-polarised, light settings) on 4 vCPUs, summing to 32 s.", "RPBE relaxation, 7 runs: from 3 s (1 atom, 20×20×20 k-mesh, 5 steps) to 12 s (2 atoms, 8,788 k-points, spin-polarised, 5 steps) on 4 vCPUs, summing to 46 s.", "RPBE single point with band energies (2 atoms, 8,788 k-points, bands at 288 k-points, spin-polarised): 4 s on 4 vCPUs (AMD EPYC).", "Together these used 5.5 vCPU-minutes."]}}